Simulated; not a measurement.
{"formula": "ZrCoRhAl", "space_group": "F-43m", "property": "orbital make-up of the electronic states", "method": {"name": "r²SCAN, with Löwdin's projections of the states", "program": "our DFT code", "known_error": "In our tests on 61 crystals, our DFT code and VASP agreed within 0.05 eV on a centre and 1 point on a share nine times in ten, but another choice of orbitals often changes a share by 10 to 60% of itself, and typically moves a centre by 0.1 eV, or by 0.3 for an early metal's d and 0.7 for a metal's p."}, "notes": ["Our DFT code projects the states on free atoms' orbitals, made orthogonal by Löwdin's method, and our own script averages over energy, so counts and shares are approximate.", "A shell's centre is the mean energy of the middle 80% of its filled states, over all its element's atoms, and its marks are the means around their 10% and 90% points. Its count includes its share of the bonds, so a formally empty shell has one too.", "Energies are from the Fermi level, and states are counted down to −12 eV, or −17 for Zr 4d and Al 3p. A shell may have gaps between its marks, so its centre is a mean and needn't be a level. Weight in a distant band can pull a mark far out, and the centre too.", "Densities of states are of both spins, and are converged to about 5%, except beside narrow peaks and in dips. Those at the Fermi level are averaged over about 0.1 eV, so beside a steep edge they take in its tail.", "The rest of the states lies in shells that aren't named, such as most elements' outer s, or in no orbital, as between the atoms. Most metals' empty p shells aren't projected on, so their neighbours' counts and shares take in part of that weight.", "The remaining notes are on the crystal's structure and ground state.", "r²SCAN can give a metal moments that are too large, or that the real one lacks, and can choose the wrong order."], "values": {"filled_shells": {"Zr 4d": {"electrons_per_atom": 3.1, "centre_eV": -2.89, "lower_mark_eV": -5.5, "upper_mark_eV": -0.8}, "Co 3d": {"electrons_per_atom": 7.8, "centre_eV": -2.16, "lower_mark_eV": -3.8, "upper_mark_eV": -1.0}, "Rh 4d": {"electrons_per_atom": 8.3, "centre_eV": -3.17, "lower_mark_eV": -4.7, "upper_mark_eV": -1.6}, "Al 3p": {"electrons_per_atom": 2.4, "centre_eV": -3.23, "lower_mark_eV": -5.4, "upper_mark_eV": -0.7}}, "states_at_the_fermi_level_per_eV_per_atom": 0.31, "mean_states_per_eV_per_atom_in_ranges_from_the_fermi_level": {"−1.5 to 0 eV": 0.76, "−0.3 to 0 eV": 0.3, "0 to 0.3 eV": 0.31, "0 to 1.5 eV": 0.48}, "shares_at_the_fermi_level_percent": {"Zr 4d": 26, "Rh 4d": 24, "Al 3p": 19, "Co 3d": 19, "the rest": 11}, "states_at_the_fermi_level_per_eV_per_atom_of_its_element": {"Zr 4d": 0.33, "Co 3d": 0.24, "Rh 4d": 0.29, "Al 3p": 0.24}}, "structure": {"cell": {"a": 6.207}, "sites": [["Zr", "4a", 0, 0, 0], ["Co", "4c", 0.25, 0.25, 0.25], ["Rh", "4d", 0.75, 0.75, 0.75], ["Al", "4b", 0.5, 0.5, 0.5]], "relaxed_in": "r²SCAN", "starting_structure": "a calculated one from the Open Quantum Materials Database"}, "ground_state": {"method": "r²SCAN", "program": "our DFT code", "energy_above_hull_meV_per_atom": 0, "magnetic_order": "antiferromagnetic"}, "notes_on_the_results": {"notes": ["Within 1.5 eV of the Fermi level the density of states, per eV and atom and averaged over about 0.1 eV, is highest (1.67) at the lower end of that range. Within 1.5 eV of the Fermi level it is lowest (0.28) at −0.25 eV."]}, "run_times": {"this_property": ["Our DFT code, r²SCAN single point with density of states (8 atoms, 384 k-points, 2,475-point k-mesh for the density of states, spin-polarised): 24 s on 16 vCPUs (AMD EPYC)."]}}